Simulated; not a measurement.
{"series": "Rh(MeCp)(chd)* → Rh(chd)* + (MeCp)* (MeCp is methylcyclopentadienyl, C6H7) (chd is 1,3-cyclohexadiene, C6H8), on the clean faces of conductors", "what_changes": "the face", "about": "These values are gathered from the members' own records, and the series may have further members that aren't given here. A pair of members is compared in the methods that have both. The methods disagree on it if two put it in opposite orders, each by more than any stated margin, and it's otherwise too close to tell if one is within that margin. Signs are counted likewise. A percentage is null where the mean size is within the margin. Agreement between methods doesn't show that they're right.", "quantities": [{"quantity": "the reaction's energy, in eV", "methods_and_checks": ["Plane-wave PAW DFT. rev-vdW-DF2 made the structures and vibrations, from starts that learned potentials proposed, and r²SCAN+rVV10, optB88-vdW and RPBE are single points on those structures. optB88-vdW is close kin to rev-vdW-DF2, so their agreement shows little, and RPBE has no dispersion, so it binds large fragments too weakly. A star marks what is adsorbed. Each fragment is alone in its cell on a clean face, where a film that grows is crowded and rough. Energies are electronic, with no zero-point energy unless they say so. Against 9 binding energies of H, O and small molecules on Ru, Rh and Ir, derived from measurements, the mean absolute error was 0.33 eV (29% of the mean size) in rev-vdW-DF2, 0.49 (43%) in r²SCAN+rVV10, 0.33 (29%) in optB88-vdW and 0.29 (25%) in RPBE. In rev-vdW-DF2, all of them were too strong. RPBE's error is mostly that of NH₃ and two alkanes, which it binds too weakly or not at all. In rev-vdW-DF2, 7 differences between them of over 0.2 eV (0.61 on average) were 25% off, and 100% had the right sign. So rev-vdW-DF2 missed our pass mark (0.2 eV and 25%, with differences under 50% off and 85% right in sign). Trends between faces are barely tested. No measured case had a halogen, a precursor or a large ligand, or was on Mo or a compound. In all 26 whole reactions that were checked against tabulated enthalpies (of metal halides, carbonyls and RuO₄), all four methods put the way from the gaseous precursor to the film too far uphill, by a mean 1.6 to 1.9 eV a molecule (47% to 57% of the mean size). Their spread doesn't show this error, and how it's shared among the steps is unknown."], "members": [{"member": "Rh(100)", "note": "Rh(MeCp)(chd)* is taken as it lands from the gas, with no full bond from its Rh to the slab. A form with one may be much lower, and may be the one in which it lands on another face. ", "rev-vdW-DF2": -2.93, "r²SCAN+rVV10": -3.2, "optB88-vdW": -2.9, "RPBE": -1.94}, {"member": "Rh(111)", "note": "Rh(MeCp)(chd)* is taken as it lands from the gas, with no full bond from its Rh to the slab. A form with one may be much lower, and may be the one in which it lands on another face.", "rev-vdW-DF2": -2.11, "r²SCAN+rVV10": -2.26, "optB88-vdW": -2.11, "RPBE": -1.68}, {"member": "Rh(211)", "note": "Rh(MeCp)(chd)* has a ring that lies on the slab, and holds its Rh by only one carbon, so it's well on the way to splitting.", "rev-vdW-DF2": -1.84, "r²SCAN+rVV10": -1.82, "optB88-vdW": -1.88, "RPBE": -2.44}], "agreement": {"margin": 0.05, "all methods but RPBE": {"on_each_member's_sign": {"agree": 3, "disagree": 0}, "on_each_pair's_order": {"agree": 3, "disagree": 0}}, "all methods": {"on_each_member's_sign": {"agree": 3, "disagree": 0}, "on_each_pair's_order": {"agree": 1, "disagree": 2}}, "r²SCAN+rVV10 against rev-vdW-DF2": {"on_each_member's_sign": {"agree": 3, "disagree": 0}, "on_each_pair's_order": {"agree": 3, "disagree": 0}, "mean_difference": -0.133, "mean_absolute_difference_as_percent_of_the_mean_size": 6.4, "mean_absolute_difference_in_changes_between_members_as_percent_of_their_mean_size": 26.6}, "optB88-vdW against rev-vdW-DF2": {"on_each_member's_sign": {"agree": 3, "disagree": 0}, "on_each_pair's_order": {"agree": 3, "disagree": 0}, "mean_difference": -0.00333, "mean_absolute_difference_as_percent_of_the_mean_size": 1.0, "mean_absolute_difference_in_changes_between_members_as_percent_of_their_mean_size": 6.4}, "RPBE against rev-vdW-DF2": {"on_each_member's_sign": {"agree": 3, "disagree": 0}, "on_each_pair's_order": {"agree": 1, "disagree": 2}, "mean_difference": 0.273, "mean_absolute_difference_as_percent_of_the_mean_size": 29.4, "mean_absolute_difference_in_changes_between_members_as_percent_of_their_mean_size": 145.9}}}, {"quantity": "the barrier, as the rise from the reactants to the highest of them, the top and the products, in eV", "methods_and_checks": ["Plane-wave PAW DFT. rev-vdW-DF2 made the structures and vibrations, from starts that learned potentials proposed, and r²SCAN+rVV10, optB88-vdW and RPBE are single points on those structures. optB88-vdW is close kin to rev-vdW-DF2, so their agreement shows little, and RPBE has no dispersion, so it binds large fragments too weakly. A star marks what is adsorbed. Each fragment is alone in its cell on a clean face, where a film that grows is crowded and rough. Energies are electronic, with no zero-point energy unless they say so. Against 15 barriers of small molecules on Ru, Rh, Ir and NiAl, derived from measurements (three are those of functionals that match molecular beams, one of them RPBE), the mean absolute error was 0.41 eV (46% of the mean size) in rev-vdW-DF2, 0.50 (55%) in r²SCAN+rVV10, 0.35 (39%) in optB88-vdW and 0.16 (18%) in RPBE. On average rev-vdW-DF2 put the 7 from the gas 0.56 eV (77%) too low, the 5 splittings on the surface 0.29 eV (31%) too low and the 3 recombinations 0.28 eV (22%) too high. In rev-vdW-DF2, 29 differences between them of over 0.2 eV (0.87 on average) were 58% off, and 86% had the right sign. So rev-vdW-DF2 missed our pass mark (0.2 eV and 25%, with differences under 50% off and 85% right in sign). RPBE met it. Trends between faces are barely tested. No measured case had a halogen, a precursor or a large ligand, or was on Mo or a silicide. In all 26 whole reactions that were checked against tabulated enthalpies (of metal halides, carbonyls and RuO₄), all four methods put the way from the gaseous precursor to the film too far uphill, by a mean 1.6 to 1.9 eV a molecule (47% to 57% of the mean size). Their spread doesn't show this error, and how it's shared among the steps is unknown."], "members": [{"member": "Rh(100)", "note": "On the lowest proposed path DFT couldn't converge this step's saddle, so the barrier is only an estimate, which may be too high or too low. Rh(MeCp)(chd)* is taken as it lands from the gas, with no full bond from its Rh to the slab. A form with one may be much lower, and may be the one in which it lands on another face. ", "rev-vdW-DF2": 0.2, "r²SCAN+rVV10": 0.23, "optB88-vdW": 0.18, "RPBE": 0.21}, {"member": "Rh(111)", "note": "On the lowest proposed path DFT couldn't converge this step's saddle, so the barrier is only an estimate, which may be too high or too low. Rh(MeCp)(chd)* is taken as it lands from the gas, with no full bond from its Rh to the slab. A form with one may be much lower, and may be the one in which it lands on another face. ", "rev-vdW-DF2": 0.34, "r²SCAN+rVV10": 0.36, "optB88-vdW": 0.34, "RPBE": 0.43}, {"member": "Rh(211)", "note": "The reactants are still whole on both sides of this saddle, so it only changes how they're bound. Rh(MeCp)(chd)* has a ring that lies on the slab, and holds its Rh by only one carbon, so it's well on the way to splitting.", "rev-vdW-DF2": 0.05, "r²SCAN+rVV10": 0.05, "optB88-vdW": 0.04, "RPBE": 0.02}], "agreement": {"margin": 0.05, "all methods but RPBE": {"on_each_member's_sign": {"agree": 2, "disagree": 0, "too_close_to_tell": 1}, "on_each_pair's_order": {"agree": 3, "disagree": 0}}, "all methods": {"on_each_member's_sign": {"agree": 2, "disagree": 0, "too_close_to_tell": 1}, "on_each_pair's_order": {"agree": 3, "disagree": 0}}, "r²SCAN+rVV10 against rev-vdW-DF2": {"on_each_member's_sign": {"agree": 2, "disagree": 0, "too_close_to_tell": 1}, "on_each_pair's_order": {"agree": 3, "disagree": 0}, "mean_difference": 0.0167, "mean_absolute_difference_as_percent_of_the_mean_size": 8.5, "mean_absolute_difference_in_changes_between_members_as_percent_of_their_mean_size": 10.3}, "optB88-vdW against rev-vdW-DF2": {"on_each_member's_sign": {"agree": 2, "disagree": 0, "too_close_to_tell": 1}, "on_each_pair's_order": {"agree": 3, "disagree": 0}, "mean_difference": -0.01, "mean_absolute_difference_as_percent_of_the_mean_size": 5.1, "mean_absolute_difference_in_changes_between_members_as_percent_of_their_mean_size": 6.9}, "RPBE against rev-vdW-DF2": {"on_each_member's_sign": {"agree": 2, "disagree": 0, "too_close_to_tell": 1}, "on_each_pair's_order": {"agree": 3, "disagree": 0}, "mean_difference": 0.0233, "mean_absolute_difference_as_percent_of_the_mean_size": 22.0, "mean_absolute_difference_in_changes_between_members_as_percent_of_their_mean_size": 41.4}}}]}